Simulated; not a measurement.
{"formula": "NdAlO3", "space_group": "Pm-3m", "property": "Bader charges", "method": {"name": "r²SCAN, with Bader's analysis of the density", "program": "our DFT code", "known_error": "In our tests on ten compounds of lanthanides with 4f in the core, our DFT code's charge on the lanthanide was 0.03 to 0.08 e higher than VASP's, and no other element's differed by more."}, "notes": ["A Bader charge is not an oxidation state: in a salt it's usually smaller, and in an alloy it also counts how the atoms share the space.", "Our own script averages the atoms' charges, and gives any maximum of the density on a bond between two like atoms of a non-metal or metalloid to those atoms.", "The remaining notes are on the crystal's structure and ground state.", "A real form can lie above another if it is made at high pressure or temperature. DFT can also misrank two forms, as r²SCAN puts rutile above anatase, and hcp Co above bcc.", "Nd is calculated as trivalent, with its 4f electrons held in the core, so their moment and levels are left out. Its PAW file is pslibrary's, regenerated with an added f projector that was set by agreement with VASP.", "The gap in r²SCAN is usually too narrow, but the 4f levels that are left out, above all Pr's and Tb's, can really lie inside a wide gap, and make the real one narrower still."], "structure": {"cell": {"a": 3.746}, "sites": [["Nd", "1a", 0, 0, 0], ["Al", "1b", 0.5, 0.5, 0.5], ["O", "3c", 0, 0.5, 0.5]], "relaxed_in": "r²SCAN", "starting_structure": "a calculated one from the Materials Project"}, "values": {"mean_charges_e": {"Nd": 2.22, "Al": 2.6, "O": -1.61}, "mean_basin_volumes_Å3": {"Nd": 15.2, "Al": 3.0, "O": 11.5}}, "ground_state": {"method": "r²SCAN", "program": "our DFT code", "energy_above_hull_meV_per_atom": 21, "magnetic_order_without_4f_moments": "none"}, "notes_on_the_results": {"notes": ["The remaining notes are on the crystal's structure and ground state.", "The crystal lies 21 meV per atom above another structure of this formula, one from the Materials Project in space group R-3c."]}, "run_times": {"this_property": ["Our DFT code, r²SCAN single point with Bader charges (5 atoms, 686 k-points): 5 s on 4 vCPUs (AMD EPYC)."]}}